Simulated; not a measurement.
{"formula": "Hg3Tl2S2", "space_group": "Cmmm", "property": "band gap", "method": {"name": "HSE06, without phonons or spin–orbit coupling, but for the values that name the coupling", "program": "dft", "known_error": "In our tests on 27 semiconductors to which it gave under 1 eV, HSE06 missed the measured gap by 0.2 eV on average."}, "notes": ["HSE06's band edges were sought on its k-mesh, at points where the ground state's bands lie at or near their edges, and where its own levels pointed to a narrower gap. So a place that symmetry doesn't fix is usually taken from those bands, and is only rough.", "The change that spin–orbit coupling makes to the gap is from HSE06 made self-consistent with it.", "In our tests on 16 gaps under 4 eV, HSE06 with the coupling was 0.2 eV narrower than measured on average, and it can be 1 eV narrower in an ionic crystal.", "Coordinates of k are in the reciprocal axes of the conventional cell."], "values": {"band_gap_eV": 0.65, "gap_type": "indirect", "valence_top_at": "near k = (0.12, 0, 0.2)", "conduction_bottom_at": "near k = (0.29, 0.03, 0.5)", "least_direct_gap_eV": 1.09, "least_direct_gap_at": "near k = (0, 0, 0.32)", "band_gap_with_spin_orbit_eV": 0.55, "least_direct_gap_with_spin_orbit_eV": 1.02}, "structure": {"cell": {"a": 3.916, "b": 28.107, "c": 3.834}, "sites": [["Hg", "2a", 0, 0, 0], ["Hg", "4i", 0, 0.2066, 0], ["Tl", "4j", 0, 0.3732, 0.5], ["S", "4i", 0, 0.0823, 0]], "relaxed_in": "r²SCAN+rVV10", "starting_structure": "a calculated one from the Alexandria database"}, "ground_state": {"method": "r²SCAN+rVV10", "program": "dft", "energy_above_hull_meV_per_atom": 96, "band_gap_eV": 0.45, "band_gap_with_spin_orbit_eV": 0.36, "magnetic_order": "none"}, "run_times": {"this_property": ["HSE06 single point with band energies, 2 runs (7 atoms): 7 s (25 k-points, bands at 3 k-points) and 38 s (100 k-points, bands at 10 k-points) on 16 vCPUs.", "HSE06+SOC single point with band energies (7 atoms, 25 k-points, bands at 3 k-points): 1.8 min on 16 vCPUs (Intel Xeon).", "Together these used 41 vCPU-minutes."]}}